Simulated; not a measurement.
{"formula": "AgSb2", "space_group": "P2_1/c", "property": "Mössbauer parameters", "of": {"nucleus": "121Sb"}, "method": {"name": "r²SCAN+rVV10", "program": "dft", "known_error": "In our tests its isomer shifts missed 16 measured ones by 0.5 mm/s on average, and its quadrupole couplings missed 83 measured ones of various elements, three of them Sb's, by 10% in the median."}, "notes": ["The parameters are for atoms at rest. Velocities are for the γ ray of 37.13 keV. The coupling is eQVzz, for the ground level's tabulated quadrupole moment Q of −543 mb (Stone, IAEA, INDC(NDS)-0833, 2021). A site's number counts its element's sites in the structure's order.", "The isomer shift is against InSb, from the density at the nucleus by a straight line that is fitted to the measured shifts of 16 sites. In our tests that line put InSb itself at +0.47 mm/s, and not at zero. How well it ranks similar crystals hasn't been tested.", "Spin–orbit coupling is left out, which can move the gradients at and beside Sb. In our tests it moved some heavy elements' by next to nothing, and Bi's in Bi₂Se₃ by over half.", "The remaining notes are on the crystal's structure and ground state.", "Without spin–orbit coupling, a narrow gap in r²SCAN+rVV10 of a compound of Sb, Te, Hg or Tl can be too wide as well as too narrow."], "caution": "The crystal's structure or ground state is in some doubt; see the notes after the results.", "structure": {"cell": {"a": 6.897, "b": 5.956, "c": 9.234, "beta": 112.36}, "sites": [["Ag", "4e", 0.1472, -0.0005, 0.4298], ["Sb", "4e", 0.2203, 0.2164, 0.1953], ["Sb", "4e", 0.3973, 0.6355, 0.575]], "relaxed_in": "r²SCAN+rVV10", "starting_structure": "a guess, made by putting other elements into another crystal's structure, and relaxing or resizing it with learned potentials"}, "values": {"sites": {"Sb1": {"isomer_shift_mm_per_s": -0.56, "quadrupole_coupling_mm_per_s": 12.85, "Vzz_1e21_V_per_m2": -29.3, "asymmetry": 0.44, "Vzz_axis": "towards a neighbouring Ag"}, "Sb2": {"isomer_shift_mm_per_s": -1.49, "quadrupole_coupling_mm_per_s": 8.17, "Vzz_1e21_V_per_m2": -18.6, "asymmetry": 0.26, "Vzz_axis": "towards a neighbouring Ag"}}, "mean_isomer_shift_mm_per_s": -1.03}, "ground_state": {"method": "r²SCAN+rVV10", "program": "dft", "energy_above_hull_meV_per_atom": 90, "magnetic_order": "none"}, "notes_on_the_results": {"notes": ["By Löwdin's projections, Sb1's valence shell holds 1.73 s and 3.59 p electrons, of which the p orbital along the axis of Vzz holds 1.49 electrons, and the two across it 1.05 each on average; Sb2's valence shell holds 1.73 s and 3.25 p electrons, of which the p orbital along the axis of Vzz holds 1.27 electrons, and the two across it 0.99 each on average. These counts move charge from anions to cations, so they compare only between sites with like neighbours, and to about 0.03 electron. In our tests such counts followed large changes of a gradient, but not always those of about 10%. In a few test crystals an s electron was worth about −19 mm/s of shift, and a p electron +1.", "The remaining notes are on the crystal's structure and ground state.", "Learned potentials relaxed some other structures of this formula and put them higher, and DFT didn't calculate them, so one may still be lower."]}, "run_times": {"this_property": ["r²SCAN+rVV10 single point with electric field gradients (12 atoms, 120 k-points): 16 s on 16 vCPUs (Intel Xeon).", "r²SCAN+rVV10 single point (12 atoms, 120 k-points): 21 s on 16 vCPUs (Intel Xeon).", "Together these used 9.9 vCPU-minutes."]}}